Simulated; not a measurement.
{"formula": "Sc3AgGa2", "space_group": "P4/mmm", "property": "orbital make-up of the electronic states", "method": {"name": "r²SCAN, with Löwdin's projections of the states", "program": "our DFT code", "known_error": "In our tests on 61 crystals, our DFT code and VASP agreed within 0.05 eV on a centre and 1 point on a share nine times in ten, but another choice of orbitals often changes a share by 10 to 60% of itself, and typically moves a centre by 0.1 eV, or by 0.3 for an early metal's d and 0.7 for a metal's p."}, "notes": ["Our DFT code projects the states on free atoms' orbitals, made orthogonal by Löwdin's method, and our own script averages over energy, so counts and shares are approximate.", "A shell's centre is the mean energy of the middle 80% of its filled states, over all its element's atoms, and its marks are the means around their 10% and 90% points. Its count includes its share of the bonds, so a formally empty shell has one too.", "Energies are from the Fermi level, and states are counted down to −12 eV, or −17 for Sc 3d, Ga 4s and Ga 4p. A shell may have gaps between its marks, so its centre is a mean and needn't be a level. Weight in a distant band can pull a mark far out, and the centre too.", "Densities of states are of both spins, and are converged to about 5%, except beside narrow peaks and in dips. Those at the Fermi level are averaged over about 0.1 eV, so beside a steep edge they take in its tail.", "The rest of the states lies in shells that aren't named, such as most elements' outer s, or in no orbital, as between the atoms. Most metals' empty p shells aren't projected on, so their neighbours' counts and shares take in part of that weight.", "The d shell of Sc is wide enough to take in part of the neighbours' states, so its weight in the filled states and at the Fermi level can be too high."], "caution": "The crystal's structure or ground state is in some doubt; see the notes after the results.", "structure": {"cell": {"a": 3.346, "c": 10.238}, "sites": [["Sc", "1a", 0, 0, 0], ["Sc", "2g", 0, 0, 0.3272], ["Ag", "1d", 0.5, 0.5, 0.5], ["Ga", "2h", 0.5, 0.5, 0.1666]], "relaxed_in": "r²SCAN", "starting_structure": "a calculated one from the Alexandria database"}, "values": {"filled_shells": {"Sc 3d": {"electrons_per_atom": 1.9, "centre_eV": -1.91, "lower_mark_eV": -5.7, "upper_mark_eV": -0.2}, "Ag 4d": {"electrons_per_atom": 9.7, "centre_eV": -5.32, "lower_mark_eV": -5.8, "upper_mark_eV": -4.7}, "Ga 4s": {"electrons_per_atom": 1.2, "centre_eV": -6.72, "lower_mark_eV": -8.4, "upper_mark_eV": -3.5}, "Ga 4p": {"electrons_per_atom": 2.5, "centre_eV": -2.59, "lower_mark_eV": -6.1, "upper_mark_eV": -0.8}}, "states_at_the_fermi_level_per_eV_per_atom": 0.7, "mean_states_per_eV_per_atom_in_ranges_from_the_fermi_level": {"−1.5 to 0 eV": 0.52, "−0.3 to 0 eV": 0.57, "0 to 0.3 eV": 0.69, "0 to 1.5 eV": 1.09}, "shares_at_the_fermi_level_percent": {"Sc 3d": 75, "Ga 4p": 13, "Ag 4d": 3, "Ga 4s": 1, "the rest": 8}, "states_at_the_fermi_level_per_eV_per_atom_of_its_element": {"Sc 3d": 1.05, "Ag 4d": 0.14, "Ga 4s": 0.014, "Ga 4p": 0.28}}, "ground_state": {"method": "r²SCAN", "program": "our DFT code", "energy_above_hull_meV_per_atom": 46, "magnetic_order": "none"}, "notes_on_the_results": {"notes": ["Within 1.5 eV of the Fermi level the density of states, per eV and atom and averaged over about 0.1 eV, is highest (1.53) at +0.95 eV. Within 1.5 eV of the Fermi level it is lowest (0.38) at −1.40 eV.", "The remaining notes are on the crystal's structure and ground state.", "Another structure of this formula, one from Alexandria in space group P-3m1, lies 17 meV per atom below the crystal."]}, "run_times": {"this_property": ["Our DFT code, r²SCAN single point with density of states (6 atoms, 484 k-points, 2,800-point k-mesh for the density of states): 35 s on 4 vCPUs (AMD EPYC)."]}}